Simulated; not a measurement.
{"formula": "Ti3VS6", "space_group": "P-31c", "property": "altermagnetism and spin splitting", "method": {"name": "r²SCAN", "program": "dft", "known_error": "Its classing of a given order agreed with a second analysis for all 137 antiferromagnets in our tests, so it is as sure as the calculated order and structure."}, "notes": ["The remaining notes are on the crystal's structure and ground state.", "Without a U, r²SCAN can turn an insulating sulfide or selenide with moments into a metal, as r²SCAN did GaV₄S₈ in our tests, though most such metals had no gap in HSE06 either.", "r²SCAN can give a metal moments that are too large, or that the real one lacks, and can choose the wrong order."], "values": {"is_altermagnet": false, "largest_spin_moment_within_a_sphere_μB": 1.98}, "structure": {"cell": {"a": 5.908, "c": 11.735}, "sites": [["Ti", "2b", 0, 0, 0], ["Ti", "4f", "1/3", "2/3", 0.5051], ["V", "2c", "1/3", "2/3", 0.25], ["S", "12i", 0.0045, 0.3355, 0.1236]], "relaxed_in": "r²SCAN", "starting_structure": "a calculated one from the Open Quantum Materials Database"}, "ground_state": {"method": "r²SCAN", "program": "dft", "energy_above_hull_meV_per_atom": 0, "magnetic_order": "antiferromagnetic"}, "notes_on_the_results": {"notes": ["In the calculated order, spins are parallel out to 5.91 Å, and opposed in all of the V–V pairs at 6.79 Å and in all at 9.00 Å. The real crystal's pattern can be another.", "It isn't an altermagnet, since an inversion takes one spin's atoms to the other's, which makes the two spins' bands the same at every k-point. None of the orders that were searched is one."]}}